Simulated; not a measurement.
{"formula": "SbAsS3", "space_group": "Pnma", "property": "infrared spectrum", "method": {"name": "r²SCAN+rVV10, from the harmonic vibrations at Γ and the Born charges, with the response to a field in r²SCAN", "program": "dft", "known_error": "In our tests of r²SCAN on 200 measured infrared and Raman lines of 41 crystals, half of the frequencies were within 1.6% and nine in ten within 7%, soft ones worst, but no intensity was compared with a measurement."}, "notes": ["By symmetry, the optical modes are 10Ag + 5B1g + 10B2g + 5B3g, seen in Raman spectra alone; 9B1u + 4B2u + 9B3u, seen in infrared spectra alone; and 5Au, seen in neither.", "Only a few kinds of bond are examined in naming a mode's motion, so it may also stretch others.", "The lines are at their harmonic, transverse frequencies, and a negative one is imaginary. Stability away from Γ wasn't calculated. Intensities are areas, averaged over directions and for a mole of the formula as it's written. A relative one has the largest as 100, and is null where symmetry forbids the line. Brackets give the direction of the field that is absorbed. Only the main shares of the kinetic energy are given.", "The values leave out spin–orbit coupling.", "The remaining notes are on the crystal's structure and ground state.", "The gap in r²SCAN+rVV10 is typically 20 to 30% too narrow, by our tests."], "caution": "Some of these results are doubtful; see the notes after them.", "values": {"infrared_active_lines": 22, "strongest_line_cm-1": null, "as_calculated_for_the_unstable_structure": {"strongest_line_cm-1": null, "its_intensity_km_per_mol": null, "total_intensity_km_per_mol": 4005, "highest_polar_longitudinal_frequency_cm-1": 386, "lines": [{"frequency_cm-1": -50, "symmetry": "Au", "relative_intensity": null, "raman_active": false, "kinetic_energy": "As 50%, S 34%, Sb 16%", "motion": "stretches As–S"}, {"frequency_cm-1": -41, "symmetry": "B2u (∥ b)", "relative_intensity": 100, "raman_active": false, "kinetic_energy": "As 72%, S 20%", "motion": "stretches As–S"}, {"frequency_cm-1": -3, "symmetry": "Au", "relative_intensity": null, "raman_active": false, "kinetic_energy": "As 47%, Sb 30%, S 23%"}, {"frequency_cm-1": 23, "symmetry": "B1u (∥ c)", "relative_intensity": 0, "raman_active": false, "kinetic_energy": "S 41%, Sb 33%, As 26%"}, {"frequency_cm-1": 33, "symmetry": "B1g", "relative_intensity": null, "raman_active": true, "kinetic_energy": "As 96%"}, {"frequency_cm-1": 36, "symmetry": "B3g", "relative_intensity": null, "raman_active": true, "kinetic_energy": "As 96%"}, {"frequency_cm-1": 43, "symmetry": "B2g", "relative_intensity": null, "raman_active": true, "kinetic_energy": "Sb 68%, S 18%"}, {"frequency_cm-1": 46, "symmetry": "Ag", "relative_intensity": null, "raman_active": true, "kinetic_energy": "Sb 73%"}, {"frequency_cm-1": 47, "symmetry": "B3u (∥ a)", "relative_intensity": 6, "raman_active": false, "kinetic_energy": "Sb 68%, S 29%"}, {"frequency_cm-1": 53, "symmetry": "B3u (∥ a)", "relative_intensity": 13, "raman_active": false, "kinetic_energy": "S 41%, As 37%, Sb 22%"}, {"frequency_cm-1": 59, "symmetry": "B3g", "relative_intensity": null, "raman_active": true, "kinetic_energy": "Sb 85%"}, {"frequency_cm-1": 60, "symmetry": "B1g", "relative_intensity": null, "raman_active": true, "kinetic_energy": "Sb 87%"}, {"frequency_cm-1": 69, "symmetry": "B1u (∥ c)", "relative_intensity": 0, "raman_active": false, "kinetic_energy": "Sb 53%, S 42%"}, {"frequency_cm-1": 77, "symmetry": "Ag", "relative_intensity": null, "raman_active": true, "kinetic_energy": "Sb 61%, S 20%, As 18%"}, {"frequency_cm-1": 86, "symmetry": "B1u (∥ c)", "relative_intensity": 0, "raman_active": false, "kinetic_energy": "As 40%, Sb 36%, S 23%"}, {"frequency_cm-1": 90, "symmetry": "B2u (∥ b)", "relative_intensity": 68, "raman_active": false, "kinetic_energy": "S 63%, Sb 36%"}, {"frequency_cm-1": 91, "symmetry": "Au", "relative_intensity": null, "raman_active": false, "kinetic_energy": "S 58%, Sb 40%"}, {"frequency_cm-1": 91, "symmetry": "B2g", "relative_intensity": null, "raman_active": true, "kinetic_energy": "Sb 66%, S 25%"}, {"frequency_cm-1": 93, "symmetry": "B3u (∥ a)", "relative_intensity": 46, "raman_active": false, "kinetic_energy": "S 44%, As 34%, Sb 23%"}, {"frequency_cm-1": 125, "symmetry": "B2g", "relative_intensity": null, "raman_active": true, "kinetic_energy": "As 59%, S 21%, Sb 19%"}, {"frequency_cm-1": 128, "symmetry": "Ag", "relative_intensity": null, "raman_active": true, "kinetic_energy": "As 61%, S 23%, Sb 15%"}, {"frequency_cm-1": 133, "symmetry": "B3u (∥ a)", "relative_intensity": 3, "raman_active": false, "kinetic_energy": "S 59%, As 27%"}, {"frequency_cm-1": 136, "symmetry": "B1u (∥ c)", "relative_intensity": 0, "raman_active": false, "kinetic_energy": "S 66%, As 30%"}, {"frequency_cm-1": 137, "symmetry": "Ag", "relative_intensity": null, "raman_active": true, "kinetic_energy": "S 50%, As 45%"}, {"frequency_cm-1": 138, "symmetry": "B2g", "relative_intensity": null, "raman_active": true, "kinetic_energy": "S 47%, As 44%"}, {"frequency_cm-1": 154, "symmetry": "B2g", "relative_intensity": null, "raman_active": true, "kinetic_energy": "S 74%, As 20%"}, {"frequency_cm-1": 156, "symmetry": "Ag", "relative_intensity": null, "raman_active": true, "kinetic_energy": "S 79%, Sb 15%"}, {"frequency_cm-1": 170, "symmetry": "B1g", "relative_intensity": null, "raman_active": true, "kinetic_energy": "S 99%"}, {"frequency_cm-1": 172, "symmetry": "B3g", "relative_intensity": null, "raman_active": true, "kinetic_energy": "S 99%"}, {"frequency_cm-1": 184, "symmetry": "Ag", "relative_intensity": null, "raman_active": true, "kinetic_energy": "S 88%"}, {"frequency_cm-1": 186, "symmetry": "B2g", "relative_intensity": null, "raman_active": true, "kinetic_energy": "S 92%"}, {"frequency_cm-1": 202, "symmetry": "Au", "relative_intensity": null, "raman_active": false, "kinetic_energy": "S 99%"}, {"frequency_cm-1": 203, "symmetry": "B2u (∥ b)", "relative_intensity": 3, "raman_active": false, "kinetic_energy": "S 99%"}, {"frequency_cm-1": 210, "symmetry": "B3g", "relative_intensity": null, "raman_active": true, "kinetic_energy": "S 96%"}, {"frequency_cm-1": 211, "symmetry": "B1g", "relative_intensity": null, "raman_active": true, "kinetic_energy": "S 95%"}, {"frequency_cm-1": 225, "symmetry": "B3u (∥ a)", "relative_intensity": 27, "raman_active": false, "kinetic_energy": "S 82%, As 16%"}, {"frequency_cm-1": 227, "symmetry": "B1u (∥ c)", "relative_intensity": 4, "raman_active": false, "kinetic_energy": "S 79%, As 18%"}, {"frequency_cm-1": 242, "symmetry": "B2u (∥ b)", "relative_intensity": 29, "raman_active": false, "kinetic_energy": "S 86%"}, {"frequency_cm-1": 243, "symmetry": "Au", "relative_intensity": null, "raman_active": false, "kinetic_energy": "S 87%"}, {"frequency_cm-1": 250, "symmetry": "B1u (∥ c)", "relative_intensity": 3, "raman_active": false, "kinetic_energy": "S 88%", "motion": "stretches As–S"}, {"frequency_cm-1": 252, "symmetry": "B1g", "relative_intensity": null, "raman_active": true, "kinetic_energy": "S 89%"}, {"frequency_cm-1": 252, "symmetry": "B3g", "relative_intensity": null, "raman_active": true, "kinetic_energy": "S 89%"}, {"frequency_cm-1": 255, "symmetry": "B3u (∥ a)", "relative_intensity": 32, "raman_active": false, "kinetic_energy": "S 83%, As 16%", "motion": "stretches As–S"}, {"frequency_cm-1": 274, "symmetry": "B1u (∥ c)", "relative_intensity": 4, "raman_active": false, "kinetic_energy": "S 75%"}, {"frequency_cm-1": 274, "symmetry": "B2g", "relative_intensity": null, "raman_active": true, "kinetic_energy": "S 79%, As 19%", "motion": "stretches As–S"}, {"frequency_cm-1": 277, "symmetry": "B3u (∥ a)", "relative_intensity": 4, "raman_active": false, "kinetic_energy": "S 77%"}, {"frequency_cm-1": 279, "symmetry": "Ag", "relative_intensity": null, "raman_active": true, "kinetic_energy": "S 76%, As 22%", "motion": "stretches As–S"}, {"frequency_cm-1": 294, "symmetry": "Ag", "relative_intensity": null, "raman_active": true, "kinetic_energy": "S 91%"}, {"frequency_cm-1": 299, "symmetry": "B2g", "relative_intensity": null, "raman_active": true, "kinetic_energy": "S 90%"}, {"frequency_cm-1": 307, "symmetry": "Ag", "relative_intensity": null, "raman_active": true, "kinetic_energy": "S 80%, Sb 15%"}, {"frequency_cm-1": 321, "symmetry": "B3u (∥ a)", "relative_intensity": 5, "raman_active": false, "kinetic_energy": "S 83%"}, {"frequency_cm-1": 324, "symmetry": "B2g", "relative_intensity": null, "raman_active": true, "kinetic_energy": "S 78%, Sb 19%"}, {"frequency_cm-1": 334, "symmetry": "B1u (∥ c)", "relative_intensity": 0, "raman_active": false, "kinetic_energy": "S 83%, Sb 15%"}, {"frequency_cm-1": 351, "symmetry": "Ag", "relative_intensity": null, "raman_active": true, "kinetic_energy": "S 78%, As 19%", "motion": "stretches As–S"}, {"frequency_cm-1": 352, "symmetry": "B2g", "relative_intensity": null, "raman_active": true, "kinetic_energy": "S 75%, As 24%", "motion": "stretches As–S"}, {"frequency_cm-1": 376, "symmetry": "B1u (∥ c)", "relative_intensity": 10, "raman_active": false, "kinetic_energy": "S 69%, As 29%", "motion": "stretches As–S"}, {"frequency_cm-1": 378, "symmetry": "B3u (∥ a)", "relative_intensity": 1, "raman_active": false, "kinetic_energy": "S 71%, As 25%", "motion": "stretches As–S"}]}}, "structure": {"cell": {"a": 11.289, "b": 3.71, "c": 11.301}, "sites": [["Sb", "4c", 0.175, 0.25, 0.025], ["As", "4c", 0.0451, 0.25, 0.6256], ["S", "4c", 0.1185, 0.25, 0.4399], ["S", "4c", 0.3207, 0.25, 0.196], ["S", "4c", 0.4353, 0.25, 0.6268]], "relaxed_in": "r²SCAN+rVV10", "starting_structure": "a calculated one from the Alexandria database"}, "ground_state": {"method": "r²SCAN+rVV10", "program": "dft", "energy_above_hull_meV_per_atom": 36, "magnetic_order": "none"}, "notes_on_the_results": {"notes": ["The mode at 41i cm⁻¹ would give the strongest line if its frequency were real. No line or strength counts as a value, since the structure is unstable.", "The Born charges, as means over directions and each element's atoms, are 4.19 for Sb, 4.25 for As and −2.81 for S. A line's dipole needn't follow from the mean Born charges, since their principal values run from 1.30 to 6.42 for Sb, from 2.23 to 6.93 for As and from −4.47 to −0.88 for S.", "An imaginary frequency means that in r²SCAN+rVV10 the crystal would distort along that vibration. Moving the atoms along the vibration at 50i cm⁻¹ would lower the space group to P2_12_12_1."]}, "run_times": {"this_property": ["r²SCAN+rVV10 finite-difference Γ-point phonons with their ground state (20 atoms, 32 k-points): 1.9 min on 16 vCPUs (AMD EPYC).", "r²SCAN DFPT permittivity and Born charges with their ground state (20 atoms, 32 k-points, further k-points of its own for the field's response): 3.2 min on 4 vCPUs (Intel Xeon 6975P-C).", "Together these used 42 vCPU-minutes."]}}